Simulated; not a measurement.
{"formula": "Ra2P2S6", "space_group": "P2_1/c", "property": "refractive index and optical absorption", "method": {"name": "r²SCAN+rVV10 by independent particles, moved to HSE06's gap, without excitons, local fields, phonons or spin–orbit coupling", "program": "dft", "known_error": "In our tests on 54 crystals with direct gaps over 1.2 eV, it missed the refractive index measured below the gap by 3% on average, while Abbe numbers were about a quarter too high, and absorption near the edge was often only half the measured."}, "notes": ["Local fields, which are strong in a molecule or a molecular ion, would lower the index most along its bonds, and can halve the birefringence.", "Coordinates of k are in the reciprocal axes of the conventional cell.", "The remaining notes are on the crystal's structure and ground state.", "Nearly all the compounds of Ra from which the hull is built are copies of like elements' compounds, so a missing competing phase is likelier than usual.", "The gap in r²SCAN+rVV10 is typically 20 to 30% too narrow, by our tests."], "caution": "The crystal's structure or ground state is in some doubt; see the notes after the results.", "structure": {"cell": {"a": 6.87, "b": 7.435, "c": 12.483, "beta": 124.52}, "sites": [["Ra", "4e", 0.2201, 0.0711, 0.2471], ["P", "4e", 0.4739, 0.6218, 0.442], ["S", "4e", 0.2792, 0.7098, 0.973], ["S", "4e", 0.2963, 0.541, 0.2543], ["S", "4e", 0.1992, 0.2804, 0.4858]], "relaxed_in": "r²SCAN+rVV10", "starting_structure": "a guess, made by putting other elements into another crystal's structure, with its cell estimated from like compounds, by learned potentials and a fit to DFT's volumes"}, "values": {"refractive_index_at_long_wavelengths": 2.22, "electronic_permittivity": 4.92, "refractive_index_at_589_nm": 2.3, "refractive_index_at_589_nm_by_polarisation": {"along b": 2.24, "along c": 2.3, "perpendicular to the bc plane": 2.36}, "birefringence_at_long_wavelengths": 0.109, "birefringence_at_589_nm": 0.119, "abbe_number": 21, "onset_of_direct_absorption_at_1_per_μm_eV": 4.35, "onset_above_band_gap_eV": 0.18, "onset_of_direct_absorption_at_10_per_μm_eV": 4.47, "direct_absorption_at_589_nm_per_μm": 0, "efficiency_of_an_ideal_solar_cell_0.5_μm_thick_by_direct_absorption_percent": 0.0}, "ground_state": {"method": "r²SCAN+rVV10", "program": "dft", "energy_above_hull_meV_per_atom": 0, "magnetic_order": "none"}, "notes_on_the_results": {"notes": ["Every transition is moved up by 0.72 eV, which makes the least direct gap 4.34 eV, as in HSE06. The band gap in HSE06 is 4.17 eV, and without phonons nothing is absorbed between the two.", "The transition across r²SCAN+rVV10's least direct gap, at a point near k = (0.01, 0.33, 0.27), is weak: its Kane energy 2|p|²/m is 0.20 eV, as a mean over polarisations. The first transition at that point whose mean Kane energy is 1 eV or more lies 0.49 eV higher.", "The polarisations' onsets lie close together: their spread, from where one reaches 1 per μm to where all do, is 0.03 eV.", "Up to 11 eV, the mean ε₂, smoothed by 0.1 eV, has peaks of 7.0 at 7.1 eV and 7.7 at 8.5 eV.", "The onsets share the error of HSE06's gap. In our tests on crystals other than halides to which it gave 4 to 6 eV, HSE06 missed 14 measured band gaps by 0.4 eV on average, nearly always too narrow, and 28 edges of absorption by as much, either way.", "The remaining notes are on the crystal's structure and ground state.", "The crystal's relaxation moved far from the starting structure."]}, "run_times": {"this_property": ["HSE06 single point with band energies (20 atoms, 12 k-points, bands at 9 k-points): 62 s on 32 vCPUs (Intel Xeon).", "r²SCAN+rVV10 single point with independent-particle optics, 2 runs (20 atoms, 36 k-points): 35 s (1 k-point for the optics, 67 empty bands) and 3.3 min (115 empty bands, k·p interpolation between the k-points) on 16 vCPUs.", "Together these used 95 vCPU-minutes."]}}